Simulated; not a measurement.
{"formula": "NaCrSnSe4", "space_group": "Pm", "property": "relaxed structure and formation energy", "method": {"name": "r²SCAN+rVV10", "program": "dft"}, "notes": ["A learned potential took the relaxation's first steps, and DFT finished it. No distortion of lower symmetry was looked for, except any that an order of spins or orbitals brings, so the crystal may be unstable against one.", "The values with spin–orbit coupling rest on a further run, with no atom moved and the spins started along c. All the others leave it out.", "The hull is built from a list of measured and predicted phases of these elements, in the same method. Most of those were relaxed by a learned potential and then loosely by DFT, which in a few left the potential's cell as it was.", "In our tests the cohesive energies of 22 transition metals missed by 0.4 eV per atom on average, and a compound carries its elements' errors in proportion.", "A label such as Se1 counts that element's sites, in the structure's order.", "Our list of phases has no other structure of this formula, so none was compared.", "Its gap is called direct or indirect in the zone of the magnetic cell, which is twice as large as the crystal's primitive cell and folds its bands.", "Without a U, the gap in r²SCAN+rVV10 of a compound with moments on an open d shell can be several times too narrow.", "r²SCAN+rVV10 can choose the wrong magnetic order, or give one to a crystal that really has none."], "values": {"formation_energy_eV_per_atom": -0.818, "energy_above_hull_meV_per_atom": 8, "cohesive_energy_eV_per_atom": 3.55, "band_gap_eV": 0.64, "gap_is_direct": false, "least_direct_gap_eV": 1.04, "density_g_per_cm3": 4.85, "volume_Å3_per_atom": 24.91, "magnetic_order": "antiferromagnetic", "kind_of_order_is_decided_in_this_method": true, "net_moment_μB_per_formula_unit": 0.0, "formation_energy_with_spin_orbit_eV_per_atom": -0.815, "band_gap_with_spin_orbit_eV": 0.63, "dimensions_of_bonding": 3, "is_polar": true, "nearest_neighbours_Å": {"Cr–Se": 2.56, "Sn–Se": 2.68, "Na–Se": 2.97}, "neighbours": {"Na": "6 Se at 2.97 to 3.16 Å [NaSe₆ trigonal prism]", "Cr": "6 Se (2 at 2.56 and 4 at 2.57 Å) [CrSe₆ octahedron, angles 85 to 95°]", "Sn": "6 Se (2 at 2.68, 2 at 2.69 and 2 at 2.70 Å) [SnSe₆ octahedron, angles 85 to 95°]", "Se1 and Se2": "1 Cr at 2.56 Å, 2 Sn at 2.69 to 2.70 Å and 1 Na at 3.02 to 3.16 Å", "Se3 and Se4": "2 Cr at 2.57 Å, 1 Sn at 2.68 Å and 2 Na at 2.97 to 3.01 Å"}, "shortest_distances_of_other_pairs_Å": {"Na–Cr": 3.65, "Cr–Sn": 3.72, "Na–Na": 3.78, "Cr–Cr": 3.78, "Sn–Sn": 3.78}, "lowest_mixture_of_other_formulas": [{"formula": "Na2Cr2SnSe6", "space_group": "C2/m", "share_of_atoms": 0.786, "formation_energy_eV_per_atom": -0.93, "structure_is_from": "Alexandria"}, {"formula": "SnSe2", "space_group": "P-3m1", "share_of_atoms": 0.214, "formation_energy_eV_per_atom": -0.443, "structure_is_from": "the Materials Project"}], "energy_above_that_mixture_meV_per_atom": 8}, "structure": {"cell": {"a": 6.49, "b": 3.783, "c": 7.525, "beta": 109.3}, "sites": [["Na", "1a", 0, 0, 0], ["Cr", "1a", 0.1416, 0, 0.5118], ["Sn", "1b", 0.6443, 0.5, 0.5034], ["Se", "1a", 0.5442, 0, 0.7172], ["Se", "1a", 0.7451, 0, 0.2921], ["Se", "1b", 0.0679, 0.5, 0.7137], ["Se", "1b", 0.2156, 0.5, 0.3094]], "relaxed_in": "r²SCAN+rVV10", "before_relaxation": {"source": "a calculated one, made by putting other elements into a structure from the Materials Project or the Crystallography Open Database and relaxing it with the learned potential PET-OMat", "space_group": "Pm", "cell": {"a": 6.599, "b": 3.817, "c": 7.593, "beta": 107.36}, "sites": [["Na", "1a", 0, 0, 0], ["Cr", "1a", 0.143, 0, 0.5119], ["Sn", "1b", 0.6441, 0.5, 0.5057], ["Se", "1a", 0.5321, 0, 0.7153], ["Se", "1a", 0.7618, 0, 0.2993], ["Se", "1b", 0.0616, 0.5, 0.7094], ["Se", "1b", 0.2221, 0.5, 0.3134]]}}, "notes_on_the_results": {"notes": ["Through its 6 Se, Na shares a face with 1 Cr, edges with 2 Na, 1 Cr and 2 Sn, and corners with 5 Cr and 4 Sn. Through its 6 Se, Cr shares a face with 1 Na, edges with 1 Na, 2 Cr and 4 Sn, and corners with 5 Na. Through its 6 Se, Sn shares edges with 2 Na, 4 Cr and 2 Sn, and corners with 4 Na.", "The formation energy is relative to bcc Na, antiferromagnetic bcc Cr, grey Sn and trigonal Se."], "on_the_method": {"known_error": "On compounds with a large volume per atom in our tests, it missed measured formation enthalpies by 0.06 eV per atom and volumes by 1.7% on average. Its competing phases and elements may have used any of our builds. Put on one zero, their energies agreed within 0.13 meV per atom in nine of ten, but about one magnetic run in fifty ended in another state."}}, "run_times": {"relaxation_and_ground_state": ["The learned potential PET-OMat, first guess at the structure, which DFT may not use (7 atoms): 12 s on 4 vCPUs (AMD EPYC).", "r²SCAN+rVV10 single point, 2 runs (7 atoms): 16 s (50 k-points, spin-polarised) and 21 s (270 k-points, light settings) on 4 vCPUs (Intel Xeon).", "r²SCAN+rVV10 single point, 17 runs (spin-polarised): from 8 s (7 atoms, 288 k-points, light settings) to 80 s (14 atoms, 264 k-points) on 16 vCPUs, summing to 6.5 min.", "r²SCAN+rVV10 relaxation, 2 runs (spin-polarised): 32 s (7 atoms, 210 k-points, 6 steps) and 44 s (14 atoms, 264 k-points, 4 steps) on 16 vCPUs.", "r²SCAN+rVV10 single point with band energies, 4 runs (14 atoms, spin-polarised): from 22 s (40 k-points, bands at 13 k-points) to 2.2 min (264 k-points, bands at 128 k-points) on 16 vCPUs, summing to 5.0 min.", "r²SCAN+rVV10+SOC single point with band energies (14 atoms, 40 k-points, bands at 13 k-points): 52 s on 16 vCPUs (Intel Xeon).", "Together these used 3.7 vCPU-hours."]}}